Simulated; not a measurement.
{"formula": "GdScH2Br4", "space_group": "P-6m2", "property": "relaxed structure and formation energy", "method": {"name": "r²SCAN+rVV10", "program": "dft", "known_error": "On layered crystals in our tests, it missed measured formation enthalpies by 0.08 eV per atom and volumes by 1.9% on average. Its competing phases and elements may have used any of our builds. Put on one zero, their energies agreed within 0.13 meV per atom in nine of ten, but about one magnetic run in fifty ended in another state."}, "notes": ["A learned potential took the relaxation's first steps, and DFT finished it. No distortion of lower symmetry was looked for, except any that an order of spins or orbitals brings, so the crystal may be unstable against one.", "The hull is built from a list of measured and predicted phases of these elements, in the same method. Most of those were relaxed by a learned potential and then loosely by DFT, which in a few left the potential's cell as it was.", "In our tests the cohesive energies of 22 transition metals missed by 0.4 eV per atom on average, and a compound carries its elements' errors in proportion.", "The formation energy leaves out zero-point energy, which matters with so much hydrogen.", "A label such as H1 counts that element's sites, in the structure's order.", "Our list of phases has no other structure of this formula, so none was compared.", "Its gap is called direct or indirect in the zone of the magnetic cell, which is 4 times as large as the crystal's primitive cell and folds its bands.", "The gap of a halide in r²SCAN+rVV10 is typically 25 to 35% too narrow, by our tests.", "r²SCAN+rVV10 can choose the wrong magnetic order, or give one to a crystal that really has none."], "values": {"formation_energy_eV_per_atom": -1.61, "energy_above_hull_meV_per_atom": 23, "cohesive_energy_eV_per_atom": 4.0, "band_gap_eV": 3.04, "gap_is_direct": true, "least_direct_gap_eV": 3.04, "density_g_per_cm3": 5.19, "volume_Å3_per_atom": 20.95, "magnetic_order": "antiferromagnetic", "kind_of_order_is_decided_in_this_method": true, "net_moment_μB_per_formula_unit": 0.0, "dimensions_of_bonding": 2, "is_polar": false, "nearest_neighbours_Å": {"Gd–H": 2.15, "Sc–H": 2.15, "Sc–Br": 2.81, "Gd–Br": 2.91}, "neighbours": {"Gd": "3 H at 2.15 Å and 6 Br at 2.91 Å [GdH₃Br₆ tricapped trigonal prism]", "Sc": "3 H at 2.15 Å and 6 Br at 2.81 Å", "H1": "3 Gd at 2.15 Å", "H2": "3 Sc at 2.15 Å", "Br1": "3 Sc at 2.81 Å", "Br2": "3 Gd at 2.91 Å"}, "shortest_distances_of_other_pairs_Å": {"Gd–Gd": 3.73, "Sc–Sc": 3.73}, "lowest_mixture_of_other_formulas": [{"formula": "GdHBr2", "space_group": "P6_3/mmc", "share_of_atoms": 0.5, "formation_energy_eV_per_atom": -1.738, "structure_is_by_analogy": true}, {"formula": "ScHBr2", "space_group": "P6_3/mmc", "share_of_atoms": 0.5, "formation_energy_eV_per_atom": -1.528, "structure_is_from": "OQMD"}], "energy_above_that_mixture_meV_per_atom": 23}, "structure": {"cell": {"a": 3.73, "c": 13.911}, "sites": [["Gd", "1a", 0, 0, 0], ["Sc", "1b", 0, 0, 0.5], ["H", "1c", "1/3", "2/3", 0], ["H", "1f", "2/3", "1/3", 0.5], ["Br", "2h", "1/3", "2/3", 0.3707], ["Br", "2i", "2/3", "1/3", 0.1411]], "relaxed_in": "r²SCAN+rVV10", "before_relaxation": {"source": "a calculated one from the Open Quantum Materials Database", "space_group": "P-6m2", "cell": {"a": 3.749, "c": 14.655}, "sites": [["Gd", "1a", 0, 0, 0], ["Sc", "1b", 0, 0, 0.5], ["H", "1c", "1/3", "2/3", 0], ["H", "1f", "2/3", "1/3", 0.5], ["Br", "2h", "1/3", "2/3", 0.3771], ["Br", "2i", "2/3", "1/3", 0.134]]}}, "notes_on_the_results": {"notes": ["Through its 3 H and 6 Br, Gd shares faces with 6 Gd. Through its 3 H and 6 Br, Sc shares faces with 6 Sc.", "The strongest bonds, judged by their lengths, form layers, and the shortest contact between those is Br–Br at 3.85 Å.", "The formation energy is relative to ferromagnetic hcp Gd, hcp Sc (ferromagnetic in r²SCAN+rVV10, unlike the real metal; the moments lower that metal by about 40 meV per Sc atom), H₂ molecules and solid Br₂."]}, "run_times": {"relaxation_and_ground_state": ["The learned potential PET-OMat, first guess at the structure, which DFT may not use (8 atoms): 9 s on 4 vCPUs (AMD EPYC).", "r²SCAN+rVV10 single point, 6 runs (spin-polarised): from 10 s (8 atoms, 96 k-points, light settings) to 44 s (16 atoms, 36 k-points, light settings) on 4 vCPUs (Intel Xeon), summing to 2.4 min.", "r²SCAN+rVV10 single point, 2 runs (32 atoms, 24 k-points, spin-polarised, light settings): 19 to 26 s each on 16 vCPUs (Intel Xeon).", "r²SCAN+rVV10 relaxation, 2 runs (8 atoms, 72 k-points, spin-polarised): 28 s (2 steps) and 39 s (7 steps) on 4 vCPUs (Intel Xeon).", "r²SCAN+rVV10 relaxation, 5 runs (spin-polarised): from 10 s (8 atoms, 300 k-points, 3 steps) to 1.8 min (32 atoms, 144 k-points, 2 steps) on 16 vCPUs (Intel Xeon), summing to 3.9 min.", "r²SCAN+rVV10 single point with band energies, 3 runs (32 atoms, 144 k-points, spin-polarised): from 67 s (bands at 17 k-points) to 2.6 min (bands at 37 k-points) on 16 vCPUs, summing to 4.9 min.", "Together these used 2.8 vCPU-hours."]}}